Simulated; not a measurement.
{"formula": "Cu2Al2Te3S", "space_group": "C2", "property": "point defect", "of": {"defect": "Si on Al's site"}, "method": {"name": "HSE06 supercell at one k-point, with the atoms held where r²SCAN+rVV10 left them after a search in PBEsol, and corrected for its size", "program": "VASP 6.6.1, with our DFT code for the band gap and the permittivities, and pydefect 0.10.1 for the correction", "known_error": "Twenty donors' levels were 0.13 eV from measured ones on average, but the eight deeper than 0.1 eV were 0.3 off and the worst 1.2."}, "notes": ["Charges from +1 to −3 were calculated, in a supercell of 48 atoms whose images lie 10.9 Å apart. There, at one mean-value k-point, away from Γ, VASP relaxed 22 defect structures with PBEsol, and then, with r²SCAN+rVV10, the best at each charge that the defect held. A relaxation stops, often at its first step in the second functional, once it is predicted to gain under 4 meV more in the first or 8 meV in the second, and that gain is counted. One that runs out of steps may have up to 50 meV left. The size correction (after Kumagai and Oba) uses a static permittivity of 9.6 to 10.1 by axis.", "Only the nearest neighbours are listed, so longer bonds may be left out.", "The remaining notes are on the crystal's structure and ground state.", "r²SCAN+rVV10 puts Cu's and Ag's filled d levels too high, so such a compound's gap is typically 0.6 to 1.1 eV too narrow, and can close."], "caution": "Some of these results are doubtful; see the notes after them.", "structure": {"cell": {"a": 12.879, "b": 5.823, "c": 5.836, "beta": 116.21}, "sites": [["Cu", "4c", 0.1137, 0, 0.8369], ["Al", "4c", 0.1178, 0.4522, 0.387], ["Te", "2a", 0, 0.7277, 0], ["Te", "4c", 0.2496, 0.7212, 0.7611], ["S", "2b", 0, 0.229, 0.5]], "relaxed_in": "r²SCAN+rVV10", "starting_structure": "a calculated one from the Open Quantum Materials Database"}, "values": {"host_band_gap_eV": 2.06, "stable_charges": [1, 0, -1], "transition_levels": [{"charges": "+1/0", "above_valence_band_eV": 1.36, "below_conduction_band_eV": 0.7}, {"charges": "0/-1", "above_valence_band_eV": 1.45, "below_conduction_band_eV": 0.61}]}, "ground_state": {"method": "r²SCAN+rVV10", "program": "our DFT code", "energy_above_hull_meV_per_atom": 33, "magnetic_order": "none"}, "notes_on_the_results": {"notes": ["VASP then ran HSE06 on five of the defect's structures and on the perfect cell, with the atoms held. Those are the states that were stable in r²SCAN or might become so, and the hybrid hasn't tested any other charge. The valence-band top is the perfect cell's highest level, moved by r²SCAN's step from its k-point to the true top, and the gap of 2.1 eV is HSE06's by our DFT code. These values leave out spin–orbit coupling, which narrows the ground state's gap by 0.07 eV.", "As the Fermi level rises through the gap, the defect's charge goes from +1 to 0, then −1. (+1/0) lies 1.36 eV above the valence-band top and 0.70 eV below the conduction-band bottom. (0/−1) lies 1.45 eV above the valence-band top and 0.61 eV below the conduction-band bottom.", "Counting from the valence-band top, the study from r²SCAN+rVV10's energies, in the same gap, has (+1/0) at 1.38 eV; (0/−1) at 1.49 eV.", "At a charge of +1, it has 1 S at 2.23 Å and 3 Te at 2.56 Å, where Al had 1 S at 2.30 Å and 3 Te at 2.60 to 2.64 Å. At a charge of 0, with one unpaired electron and 72% of the atoms' spin on one Si, one S and two Te, it has 1 S at 2.38 Å and 3 Te at 2.64 to 2.67 Å, where Al had 1 S at 2.30 Å and 3 Te at 2.60 to 2.64 Å. At a charge of −1, it has 1 S at 2.38 Å, 2 Cu at 2.57 to 2.81 Å and 2 Te at 2.67 to 2.73 Å, where Al had 1 S at 2.30 Å and 3 Te at 2.60 to 2.64 Å (of which 1 Te is now 4.03 Å away), and lies 1.6 Å off the site.", "The charge 0 is stable by only 0.04 eV, which is within this method's error, so it may not be stable at all."]}, "run_times": {"this_property": ["Our DFT code, r²SCAN single point, 2 runs (8 atoms): 8 s (48 k-points) and 55 s (200 k-points) on 4 vCPUs.", "Our DFT code, r²SCAN single point with band energies, 3 runs (8 atoms): from 7 s (48 k-points, bands at 20 k-points) to 31 s (48 k-points, bands at 106 k-points) on 4 vCPUs, summing to 51 s.", "Our DFT code, HSE06 single point with band energies (8 atoms, 75 k-points, bands at 3 k-points): 91 s on 16 vCPUs (AMD EPYC).", "Our DFT code, r²SCAN DFPT Γ-point phonons, permittivity and Born charges with their ground state (8 atoms, 128 k-points, further k-points of its own for the field's response): 1.9 min on 16 vCPUs (AMD EPYC).", "pydefect, finite-size charge corrections, 31 runs: 2 to 3 s each on 4 vCPUs, summing to 80 s.", "Its runs, timed or not, include those on the perfect crystal, and the semilocal search for the defect's structures."]}}